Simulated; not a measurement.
{"formula": "BaPtGeO6", "space_group": "P312", "property": "relaxed structure and formation energy", "method": {"name": "r²SCAN", "program": "our DFT code", "known_error": "On oxides and halides in our tests, it missed measured formation enthalpies by 0.07 eV per atom and volumes by 1% on average. Its competing phases and elements may have used any of our builds. Put on one zero, their energies agreed within 0.13 meV per atom in nine of ten, but about one magnetic run in fifty ended in another state."}, "notes": ["A learned potential took the relaxation's first steps, and DFT finished it. No distortion of lower symmetry was looked for, except any that an order of spins or orbitals brings, so the crystal may be unstable against one.", "The values with spin–orbit coupling rest on a further run, with no atom moved and the spins started along c. All the others leave it out. In our tests on six compounds, our DFT code and VASP differed by 0.01 eV per atom on average in the coupling's effect on the formation energy.", "The hull is built from a list of measured and predicted phases of these elements, in the same method. Most of those were relaxed by a learned potential and then loosely by DFT, which in a few left the potential's cell as it was.", "In our tests the cohesive energies of 22 transition metals missed by 0.4 eV per atom on average, and a compound carries its elements' errors in proportion.", "The formation energy is relative to bcc Ba, fcc Pt, diamond Ge and O₂ molecules.", "Our list of phases has no other structure of this formula, so none was compared.", "Its gap is called direct or indirect in the zone of the magnetic cell, which is twice as large as the crystal's primitive cell and folds its bands.", "The magnetic orders were compared without spin–orbit coupling, which is strong on Pt, and can change which is lowest.", "r²SCAN can choose the wrong magnetic order, or give one to a crystal that really has none."], "caution": "Some of these results are doubtful; see the notes after them.", "values": {"formation_energy_eV_per_atom": -1.511, "energy_above_hull_meV_per_atom": 101, "cohesive_energy_eV_per_atom": 4.69, "band_gap_eV": 0.09, "gap_is_direct": true, "least_direct_gap_eV": 0.09, "density_g_per_cm3": 6.3, "volume_Å3_per_atom": 14.67, "magnetic_order": "antiferromagnetic", "kind_of_order_is_decided_in_this_method": true, "net_moment_μB_per_formula_unit": 0.0, "formation_energy_with_spin_orbit_eV_per_atom": -1.524, "band_gap_with_spin_orbit_eV": 0.0, "dimensions_of_bonding": 3, "is_polar": false, "nearest_neighbours_Å": {"Ge–O": 1.9, "Pt–O": 1.95, "Ba–O": 2.68}, "neighbours": {"Ba": "6 O at 2.68 Å [BaO₆ octahedron, angles 78 to 103°]", "Pt": "6 O at 1.95 Å [PtO₆ octahedron, angles 78 to 98°]", "Ge": "6 O at 1.90 Å [GeO₆ octahedron, angles 81 to 98°]", "O": "1 Ge at 1.90 Å, 1 Pt at 1.95 Å (Ge–O–Pt 100°) and 1 Ba at 2.68 Å"}, "shortest_distances_of_other_pairs_Å": {"Pt–Ge": 2.95}, "lowest_mixture_of_other_formulas": [{"formula": "Ba2Pt7O18", "space_group": "P-1", "share_of_atoms": 0.429, "formation_energy_eV_per_atom": -1.025, "structure_is_by_analogy": true}, {"formula": "BaGeO3", "space_group": "C2/c", "share_of_atoms": 0.344, "formation_energy_eV_per_atom": -2.502, "structure_is_from": "OQMD"}, {"formula": "BaGe4O9", "space_group": "P321", "share_of_atoms": 0.148, "formation_energy_eV_per_atom": -2.097, "structure_is_from": "the Materials Project"}, {"formula": "O2", "space_group": "C2/m", "share_of_atoms": 0.079, "formation_energy_eV_per_atom": -0.028, "structure_is_from": "the Materials Project"}], "energy_above_that_mixture_meV_per_atom": 101}, "structure": {"cell": {"a": 5.116, "c": 5.823}, "sites": [["Ba", "1a", 0, 0, 0], ["Pt", "1d", "1/3", "2/3", 0.5], ["Ge", "1f", "2/3", "1/3", 0.5], ["O", "6l", 0.3864, 0.0074, 0.6849]], "relaxed_in": "r²SCAN", "before_relaxation": {"source": "a calculated one from the Alexandria database", "space_group": "P312", "cell": {"a": 5.2, "c": 5.882}, "sites": [["Ba", "1a", 0, 0, 0], ["Pt", "1d", "1/3", "2/3", 0.5], ["Ge", "1f", "2/3", "1/3", 0.5], ["O", "6l", 0.3834, 0.0076, 0.6847]]}}, "notes_on_the_results": {"notes": ["Through its 6 O, Ba shares corners with 6 Pt and 6 Ge. Through its 6 O, Pt shares edges with 3 Ge, and corners with 6 Ba. Through its 6 O, Ge shares edges with 3 Pt, and corners with 6 Ba.", "With spin–orbit coupling any gap is at most 0.02 eV.", "Without a U, the gap in r²SCAN of a compound with moments on an open d shell can be several times too narrow.", "By the formula's charges, its Pt has four 5d electrons, and in an octahedron spin–orbit coupling usually leaves such an ion with no moment (J = 0). So the real crystal may well have no moments on Pt, and no order of them. In our tests K₂OsBr₆ and Ba₂YIrO₆ kept their moments even with the coupling, though both are really non-magnetic (Warzanowski et al., doi:10.1103/PhysRevB.108.125120, 2023; and Hammerath et al., arXiv:1707.06027, 2017)."]}, "run_times": {"relaxation_and_ground_state": ["The learned potential PET-MAD, first guess at the structure, which DFT may not use (9 atoms): 11 s on 4 vCPUs (AMD EPYC).", "Our DFT code, r²SCAN single point, 6 runs (9 atoms): from 10 s (294 k-points, light settings) to 31 s (384 k-points, spin-polarised, light settings) on 4 vCPUs (AMD EPYC), summing to 2.0 min.", "Our DFT code, r²SCAN single point, 8 runs (spin-polarised): from 8 s (18 atoms, 147 k-points, light settings) to 53 s (18 atoms, 500 k-points) on 16 vCPUs (AMD EPYC), summing to 3.2 min.", "Our DFT code, r²SCAN relaxation, 2 runs (spin-polarised, 6 steps): 15 s (9 atoms, 448 k-points) and 30 s (18 atoms, 72 k-points) on 16 vCPUs (AMD EPYC).", "Our DFT code, r²SCAN single point with band energies, 3 runs (18 atoms, 500 k-points, spin-polarised): from 25 s (bands at 14 k-points) to 41 s (bands at 63 k-points) on 16 vCPUs (AMD EPYC), summing to 1.7 min.", "Our DFT code, r²SCAN single point with band energies (18 atoms, 75 k-points, bands at 9 k-points, spin-polarised): 26 s on 4 vCPUs (AMD EPYC).", "Our DFT code, r²SCAN+SOC single point with band energies (18 atoms, 75 k-points, bands at 9 k-points): 22 s on 16 vCPUs (AMD EPYC).", "Together these used 1.8 vCPU-hours."]}}